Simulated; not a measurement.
{"formula": "MgCd3Te4", "space_group": "I-42m", "property": "Seebeck coefficient against doping and temperature", "of": {"carriers": "electrons"}, "method": {"name": "Boltzmann equation at a constant relaxation time, on HSE06's bands with spin–orbit coupling, as our own script fitted them to its levels and r²SCAN's", "program": "The DFT code and BoltzTraP2 26.3.1"}, "notes": ["BoltzTraP2 interpolated the bands from 126 k-points that symmetry leaves distinct, and misses further points near the edges by about 1 meV.", "Each mass is that of one parabolic band with as many electrons and the same conductivity or Seebeck coefficient.", "The values without an axis are for grains of all orientations side by side.", "While one sign of carrier conducts, the coefficient depends on how the relaxation time changes with energy, and not on its length. The second set of values has scattering in proportion to the density of states, which in doped crystals missed measurements by more, nearly always falling short, and sometimes had the wrong sign.", "The highest power factor is sought among the dopings of 10¹⁷ to 10²¹ per cm³ that give the coefficient the carriers' own sign, and leave the Fermi level within 0.5 eV of the gap.", "Doping only moves the Fermi level in the static crystal's bands, which is crude at 10²¹ per cm³. Phonon drag and polarons are left out, and whether the crystal can be so doped or so heated isn't calculated.", "The remaining notes are on the crystal's structure and ground state.", "The gap in r²SCAN+rVV10 is typically 20 to 30% too narrow, by our tests.", "With spin–orbit coupling a gap in r²SCAN+rVV10 is usually too narrow, so it needn't be nearer the real one than the gap without."], "caution": "Some of these results are doubtful; see the notes after them.", "values": {"net_doping_per_cm3": [1e+18, 1e+19, 1e+20, 1e+21], "seebeck_coefficient_microvolt_per_K": {"300 K": [-234, -82, -22, null], "600 K": [-324, -146, -45, null], "900 K": [-380, -194, -70, null]}, "seebeck_coefficient_with_scattering_by_density_of_states_microvolt_per_K": {"300 K": [-185, -49, -4, null], "600 K": [-268, -97, -9, null], "900 K": [-319, -136, -15, null]}, "seebeck_coefficient_by_axis_microvolt_per_K": {"a": {"300 K": [-234, -82, -22, null], "600 K": [-324, -146, -45, null], "900 K": [-380, -194, -71, null]}, "c": {"300 K": [-234, -82, -22, null], "600 K": [-324, -146, -45, null], "900 K": [-380, -194, -69, null]}}, "conductivity_over_relaxation_time_1e18_per_ohm_m_s": {"300 K": [0.21, 1.9, 13, null], "600 K": [0.19, 1.8, 13, null], "900 K": [0.18, 1.7, 12, null]}, "conductivity_over_relaxation_time_by_axis_1e18_per_ohm_m_s": {"a": {"300 K": [0.21, 1.9, 13, null], "600 K": [0.19, 1.8, 13, null], "900 K": [0.18, 1.7, 13, null]}, "c": {"300 K": [0.2, 1.9, 13, null], "600 K": [0.19, 1.8, 12, null], "900 K": [0.17, 1.7, 12, null]}}, "undoped_seebeck_coefficient_microvolt_per_K": {"900 K": -617}, "undoped_seebeck_coefficient_with_scattering_by_density_of_states_microvolt_per_K": {"900 K": -959}, "undoped_seebeck_coefficient_by_axis_microvolt_per_K": {"a": {"900 K": -620}, "c": {"900 K": -611}}, "undoped_conductivity_over_relaxation_time_1e18_per_ohm_m_s": {"900 K": 9.3e-05}, "undoped_conductivity_over_relaxation_time_by_axis_1e18_per_ohm_m_s": {"a": {"900 K": 9.4e-05}, "c": {"900 K": 9.2e-05}}, "undoped_carriers_of_each_sign_per_cm3": {"900 K": 430000000000000.0}, "fermi_level_above_the_conduction_band_bottom_eV": {"300 K": [0.0, 0.12, 0.47, null], "600 K": [-0.06, 0.1, 0.46, null], "900 K": [-0.15, 0.06, 0.44, null]}, "conductivity_mass_in_electron_masses": {"300 K": [0.14, 0.15, 0.22, null], "600 K": [0.15, 0.16, 0.22, null], "900 K": [0.16, 0.17, 0.23, null]}, "seebeck_mass_in_electron_masses": {"300 K": [0.13, 0.13, 0.16, null], "600 K": [0.13, 0.14, 0.16, null], "900 K": [0.14, 0.14, 0.17, null]}, "highest_power_factor_over_relaxation_time_1e10_W_per_m_K2_s": {"300 K": 1.4, "600 K": 3.9, "900 K": 6.9}, "doping_at_that_power_factor_per_cm3": {"300 K": 4e+18, "600 K": 1e+19, "900 K": 2e+19}, "seebeck_coefficient_at_that_power_factor_microvolt_per_K": {"300 K": -136, "600 K": -136, "900 K": -135}, "gap_of_these_bands_eV": 1.73}, "structure": {"cell": {"a": 6.497, "c": 12.993}, "sites": [["Mg", "2a", 0, 0, 0], ["Cd", "2b", 0, 0, 0.5], ["Cd", "4d", 0, 0.5, 0.25], ["Te", "8i", 0.2472, 0.2472, 0.1237]], "relaxed_in": "r²SCAN+rVV10", "starting_structure": "a calculated one from the Alexandria database"}, "ground_state": {"method": "r²SCAN+rVV10", "program": "dft", "energy_above_hull_meV_per_atom": 2, "magnetic_order": "none"}, "notes_on_the_results": {"notes": ["The bands are r²SCAN's, corrected by a fit to HSE06's own levels at 35 k-points. Near the edges the fit misses a point that is left out of it by about 1 meV, on average.", "The bands have a gap of 1.73 eV, against a gap of 1.43 eV in r²SCAN with spin–orbit coupling.", "Within 0.3 eV of their bottom, the conduction bands have minima at Γ (one valley).", "The undoped values hang on the gap, and the coefficient above all on the assumption that electrons and holes have the same relaxation time. At 900 K they hold only for a perfect crystal, since a real one's defects can outnumber so few carriers. At 900 K the coefficient can be tens of μV/K off, since the sums count no state over 18 kT from the Fermi level. At 300 and 600 K the gap is too wide for the sums to give them.", "A null Seebeck coefficient at one doping is where the Fermi level would lie over 0.5 eV beyond the gap, which wasn't calculated."], "on_the_method": {"known_error": "In our only tests with gaps over 1 eV in r²SCAN, on three oxides and TiCoSb, whose gaps reach 2.2 eV, it fell short of all 14 measured coefficients, typically by a third."}}, "run_times": {"this_property": ["r²SCAN single point, 2 runs (8 atoms): 9 s (32 k-points) and 12 s (147 k-points) on 4 vCPUs (AMD EPYC).", "r²SCAN single point with band energies, 2 runs (8 atoms, 32 k-points): 8 s (bands at 10 k-points) and 14 s (bands at 39 k-points) on 4 vCPUs (AMD EPYC).", "r²SCAN+SOC single point with band energies, 4 runs (8 atoms, 32 k-points): from 13 s (bands at 17 k-points) to 51 s (bands at 70 k-points) on 16 vCPUs, summing to 1.8 min.", "r²SCAN+SOC single point with band energies (8 atoms, 32 k-points, bands at 5 k-points): 24 s on 4 vCPUs (AMD EPYC).", "Gaussian-process model of a hybrid's correction to the bands, 3 runs: 1 to 2 s each on 4 vCPUs (AMD EPYC), summing to 4 s.", "HSE06+SOC single point with band energies, 2 runs (8 atoms, 16 k-points, light settings): 4.4 min (bands at 12 k-points) and 5.7 min (bands at 18 k-points) on 16 vCPUs (AMD EPYC).", "BoltzTraP2, band interpolation and Boltzmann transport (8 atoms, 10 bands, 126 irreducible k-points): 8 s on 4 vCPUs (AMD EPYC).", "BoltzTraP2, band interpolation and search for valleys (8 atoms, 10 bands, 126 irreducible k-points): 7 s on 4 vCPUs (AMD EPYC).", "Together these used 3.3 vCPU-hours."]}}